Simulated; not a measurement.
{"formula": "K2Cu2GeS4", "space_group": "P2/c", "property": "orbital make-up of the electronic states", "method": {"name": "r²SCAN, with Löwdin's projections of the states", "program": "our DFT code", "known_error": "In our tests on 61 crystals, our DFT code and VASP agreed within 0.05 eV on a centre and 1 point on a share nine times in ten, but another choice of orbitals often changes a share by 10 to 60% of itself, and typically moves a centre by 0.1 eV, or by 0.3 for an early metal's d and 0.7 for a metal's p."}, "notes": ["Our DFT code projects the states on free atoms' orbitals, made orthogonal by Löwdin's method, and our own script averages over energy, so counts and shares are approximate.", "A shell's centre is the mean energy of the middle 80% of its filled states, over all its element's atoms, and its marks are the means around their 10% and 90% points. Its count includes its share of the bonds, so a formally empty shell has one too.", "Energies are from the valence-band top, and states are counted down to −12 eV, or −17 for K 3p, Ge 4s, Ge 4p and S 3p. A shell may have gaps between its marks, so its centre is a mean and needn't be a level. Weight in a distant band can pull a mark far out, and the centre too.", "The shares of the highest filled and the lowest empty state are means over any states that are degenerate with them. Those within 0.3 eV can differ, since a flatter band nearby can outweigh that state.", "The rest of the states lies in shells that aren't named, such as most elements' outer s, or in no orbital, as between the atoms. At the lowest empty state it is so large that the named shells are a poor description. Most metals' empty p shells aren't projected on, so their neighbours' counts and shares take in part of that weight.", "The remaining notes are on the crystal's structure and ground state.", "r²SCAN puts Cu's and Ag's filled d levels too high, so such a compound's gap is typically 0.6 to 1.1 eV too narrow, and can close."], "values": {"filled_shells": {"K 3p": {"electrons_per_atom": 6.0, "centre_eV": -14.3, "lower_mark_eV": -14.5, "upper_mark_eV": -14.0}, "Cu 3d": {"electrons_per_atom": 9.8, "centre_eV": -1.52, "lower_mark_eV": -3.4, "upper_mark_eV": -0.3}, "Ge 4s": {"electrons_per_atom": 1.2, "centre_eV": -10.61, "lower_mark_eV": -15.0, "upper_mark_eV": -6.2}, "Ge 4p": {"electrons_per_atom": 2.2, "centre_eV": null, "lower_mark_eV": null, "upper_mark_eV": -3.2}, "S 3p": {"electrons_per_atom": 4.9, "centre_eV": -3.38, "lower_mark_eV": -5.8, "upper_mark_eV": -0.6}}, "shares_within_0.3_eV_of_the_valence_band_top_percent": {"Cu 3d": 55, "S 3p": 41, "Ge 4p": 1, "the rest": 3}, "shares_within_0.3_eV_of_the_conduction_band_bottom_percent": {"S 3p": 42, "Ge 4s": 27, "Cu 3d": 3, "Ge 4p": 1, "the rest": 26}, "shares_of_the_highest_filled_state_percent": {"Cu 3d": 51, "S 3p": 47, "the rest": 2}, "shares_of_the_lowest_empty_state_percent": {"S 3p": 29, "Ge 4s": 18, "Cu 3d": 3, "the rest": 50}}, "structure": {"cell": {"a": 7.082, "b": 5.337, "c": 11.118, "beta": 112.91}, "sites": [["K", "2a", 0, 0, 0], ["K", "2e", 0, 0.4742, 0.25], ["Cu", "4g", 0.5009, 0.2474, 0.028], ["Ge", "2f", 0.5, 0.7472, 0.25], ["S", "4g", 0.2955, 0.0313, 0.821], ["S", "4g", 0.2967, 0.4749, 0.5775]], "relaxed_in": "r²SCAN", "starting_structure": "a calculated one from the Open Quantum Materials Database"}, "ground_state": {"method": "r²SCAN", "program": "our DFT code", "energy_above_hull_meV_per_atom": 8, "magnetic_order": "none"}, "notes_on_the_results": {"notes": ["Part of Ge 4p lies far down, among the s bands, which pull its lower mark down to −13.4 eV, and can pull its centre too, which comes out at −7.22 eV, so neither is given as a value.", "The highest energy at which K 3p holds most of the states is −14.02 eV, and the next band begins 0.40 eV above that."]}, "run_times": {"this_property": ["Our DFT code, r²SCAN single point with density of states (18 atoms, 60 k-points, 528-point k-mesh for the density of states): 43 s on 16 vCPUs (AMD EPYC)."]}}